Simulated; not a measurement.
{"formula": "Hf2Ti3Bi", "space_group": "Fmmm", "property": "magnetocrystalline anisotropy and orbital moments", "method": {"name": "r²SCAN with spin–orbit coupling, in the projected form, by second variation, summed by tetrahedra, without the spins' canting", "program": "dft", "known_error": "On 20 ferromagnetic metals in our tests, given their measured structures and orders, it had the measured easy direction for 16 and the anisotropy constant within a factor of two for 10, but another order can reverse its sign. r²SCAN has no unique form for spins that can tilt. On 60 random magnets with small cells, in the DFT code but with smearing, older PAW data and coarser k-meshes, the spin–orbit part in its multicollinear form, which we trust less, differed from the projected form's by a median of 21%, and had the other sign for 6."}, "notes": ["With so heavy an element, second variation can be a third off a self-consistent result.", "The anisotropy is for 0 K, and includes the dipolar energy. We haven't tested the orbital moments against measurements."], "caution": "The crystal's structure or ground state is in some doubt; see the notes after the results.", "structure": {"cell": {"a": 6.033, "b": 9.686, "c": 16.647}, "sites": [["Hf", "8f", 0.25, 0.25, 0.25], ["Hf", "8g", 0.2392, 0, 0], ["Ti", "8i", 0, 0, 0.157], ["Ti", "16m", 0, 0.2497, 0.0795], ["Bi", "8i", 0, 0, 0.3309]], "relaxed_in": "r²SCAN", "starting_structure": "a calculated one from the Alexandria database"}, "values": {"anisotropy_constant_MJ_per_m3": 0.37, "anisotropy_energy_meV_per_magnetic_atom": 0.093, "easy_axis": "a", "hard_axis": "b", "direction_is_clear_of_the_k_point_error": true, "orbital_moments_μB": {"spins along a": {"Ti1": -0.043, "Ti2": -0.031}, "spins along c": {"Ti1": -0.028, "Ti2": -0.037}}}, "ground_state": {"method": "r²SCAN", "program": "dft", "energy_above_hull_meV_per_atom": 81, "magnetic_order": "antiferromagnetic", "kind_of_order_is_decided_in_this_method": false}, "notes_on_the_results": {"notes": ["In the calculated order, spins are opposed in all of the Ti2–Ti2 pairs at 2.65 Å and in all of the Ti1–Ti2 pairs at 2.74 Å. An element's sites are numbered as they come in the structure. The real crystal's pattern can be another.", "Spin–orbit coupling is added to the collinear state by second variation. In r²SCAN the spin moments within atomic spheres are Ti1 ±0.58, Ti2 ±0.59 μB.", "The easiest direction is a. Spins along c cost 0.093 meV per magnetic atom more, and along b, the hardest, 0.303. The barrier between the first two is K = 0.366 MJ/m³, to within about 0.056 from the k-points and how they are summed.", "In meV per magnetic atom, the energy along c less that along a is made of +0.094 from spin–orbit coupling in second variation with smearing, −0.005 from removing the smearing and +0.004 from the dipolar fields between the atoms (without a sample's shape). Half the change in each element's spin–orbit energy is Hf +0.136, Ti −0.008, Bi −0.018. That splits what two elements cause together equally between them, and would add up to the first part if second order were exact.", "Orbital moments are means over a site's atoms, projected on orthogonalised (Löwdin) atomic orbitals, in second variation, and positive where parallel to the atom's spin.", "The dipolar part is summed over the spin density of the run without spin–orbit coupling. It leaves out each atom's field on itself, taking an atom to be all the points that lie nearest to it. With touching spheres as the atoms, it would be +0.005 meV per magnetic atom, in place of +0.004.", "In its projected form, r²SCAN sees the spin density only along the direction that is being tested, so a tilt of the spins away from that direction has no exchange field. Symmetry lets the spins cant when they lie along some of these directions. The projected form leaves out the energy of that canting, which can exceed the whole anisotropy, and reverse its sign.", "The finest k-mesh has 5,103 points. The directions' energies are summed on it by tetrahedra, which have no smearing but converge more slowly with the k-mesh. The density, the spin and orbital moments and the elements' shares have a Gaussian smearing of 0.1 eV. The PAW data and the cutoff, of 396 eV, are the defaults of the DFT code.", "The remaining notes are on the crystal's structure and ground state.", "DFT often gives a metal weak moments that the real one lacks, so this one's may not be real."]}, "run_times": {"this_property": ["r²SCAN single point (12 atoms, 189 k-points, spin-polarised): 55 s on 8 vCPUs (Intel Xeon).", "NumPy and SciPy, dipolar sum over the spin density: 5 s on 8 vCPUs (Intel Xeon).", "r²SCAN single point with force-theorem magnetic anisotropy, continued from the converged state, 2 runs (12 atoms, 189 k-points, spin-polarised): 6.2 min (1,512-point k-mesh for the non-self-consistent bands) and 13 min (5,103-point k-mesh for the non-self-consistent bands) on 8 vCPUs (Intel Xeon).", "Together these used 2.7 vCPU-hours."]}}